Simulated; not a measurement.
{"title": "On fluorinated bixbyite In₂O₃(111), with 3.4 F per nm², one In atom takes 1 PMe₃", "sort": "ligand addition", "process": "A model of a step in thermal atomic layer etching. Materials and reagents are varied systematically, so this pair needn't be a known or workable etch.", "surface": "fluorinated bixbyite In₂O₃(111), with 3.4 F per nm². The reacting atom is one of the top In atoms, chosen for its bonds to F. It starts with 3 O and 3 F as neighbours, of which no F is terminal.", "notation": "Each energy is that of its equation's right side less the left, so it's negative where energy is released. What isn't in square brackets is a gas. PMe₃ is trimethylphosphine.", "series": [{"series": "On fluorides and fluorinated surfaces, a metal atom takes 1 PMe₃", "what_changes": "the surface", "here": "fluorinated bixbyite In₂O₃(111), with 3.4 F per nm²"}, {"series": "On fluorinated bixbyite In₂O₃(111), with 3.4 F per nm², one In atom takes 1 of a neutral base", "what_changes": "the ligand", "here": "PMe₃"}, {"series": "On fluorinated bixbyite In₂O₃(111), with 3.4 F per nm², one In atom takes one PMe₃ after another", "what_changes": "their number", "here": 1}], "method": {"slab": "The slab was cut from the bulk crystal, with 3 trilayers, of which the lowest is held. Some of the top layer's O were each exchanged for two F, at places that were sought with the learned potential PET-MAD and ranked in r²SCAN+rVV10. Its back has the same ending, which is held too. For this record DFT relaxed all but the 43 held atoms of the slab's 126 (In₄₈O₆₆F₁₂), in a periodic cell of 14.32 by 14.32 Å at 120° (1.78 nm²) that is 27.5 Å high.", "dft": "Plane-wave PAW DFT in our DFT code, with a cutoff of 570 eV (around which the plane waves fade out), a 2×2 mesh of k-points shifted from Γ by 0.5 and 0.5 of a step, Gaussian smearing of 0.02 eV and a dipole correction. Each gas is one molecule in a box, at the same cutoff. Structures were converged on r²SCAN+rVV10's own forces, to 0.03 eV/Å unless a doubt says otherwise, by our optimiser, in which a learned potential only chooses the next point. Each energy is then a single point with a search for lower electronic states, magnetic ones included. The values in HSE06-D3(BJ), rev-vdW-DF2, RPBE and ωB97M-V are such single points on r²SCAN+rVV10's structures, and not those methods' own minima or saddles. RPBE has no dispersion term, so can put a state that dispersion binds, as it does a large adsorbed molecule, far too high.", "search": "Each changed surface was searched with the potential PET-MAD-S 1.6, learned from r²SCAN without spin, with D3(BJ) added, in 144 to 576 relaxations from random starts, short hot dynamics, ligands placed anew and hops of anions. Only forms in which every ligand is whole and bonded to the reacting atom, and no other metal atom has moved by over 1.6 Å, were counted. Those counts include a deeper search, from new starts and with more moves of anions, for the surface without its In atom and 3 F. The vacancy was also searched without the limit on moves, which gained 0.1 eV at most. Molecules' shapes and spins were searched with the learned potential OrbMol-v2. DFT relaxed the lowest one or few of each, and its own lowest is given. A lower form may exist."}, "known_errors": ["This sort of step hasn't been checked against measurements on surfaces.", "A search with twice the effort and another seed led DFT to a form of one of the changed surfaces over 0.1 eV lower in 11 of 46 repeated cases (by up to 1.33 eV). Those repeats were made without any deeper search. On halides, slabs with 1.5 to 2.1 times the atoms changed 12 cases' energies by 0.076 eV on average (2.1% of their mean size), and by at most 0.22. VASP, on the same structures and where it found the same total moments, changed 26 cases' energies by 0.035 eV on average (1.3% of their mean size), and by at most 0.18. A finer k-mesh changed 24 cases' energies by 0.007 eV on average (0.2% of their mean size), and by at most 0.08.", "With two or more ligands on the atom, one search alone can miss a far lower form. ", "Molecules and crystals passed our check of the changes between like cases, against measured or tabulated enthalpies, which include the vibrations that these energies lack. r²SCAN+rVV10's mean errors, with their shares of the enthalpies' mean size, were 0.17 eV (5%) for 19 sublimations of halides, 0.10 eV (9%) for 13 gaseous dimers and adducts, 0.31 eV (33%) for 9 gas reactions that each exchange two to four F for Cl (half of it from InF₃ alone) and 0.33 eV (35%) for 4 reactions that form gaseous acetylacetonates. In the first two groups its values mostly lie above the enthalpies. On r²SCAN+rVV10's structures the four shares were 4, 8, 50 and 52% in HSE06-D3(BJ); 11, 10, 39 and 46% in rev-vdW-DF2; 43, 42, 41 and 53% in RPBE; 4, 5, 35 and 24% in ωB97M-V.", "Energies are electronic ones, extrapolated to no smearing, with no zero-point, thermal or entropy terms and no spin–orbit coupling. They hold for this slab and coverage, and the slab's size wasn't varied for this case.", "These are differences between minima. No barrier was calculated, nor any decomposition of the ligands, and each gas is the one written molecule, though some would condense or form larger ones."], "values": [{"quantity": "energy to take up the last ligand", "definition": "[the starting surface] + PMe₃ → [the surface with 1 PMe₃ on its In atom]", "eV": {"r²SCAN+rVV10": -1.35, "HSE06-D3(BJ)": -1.43, "rev-vdW-DF2": -1.18, "RPBE": -0.15, "ωB97M-V": -1.33}, "agreement": "The 4 methods with dispersion agree on the sign, and span 0.25 eV, or 19% of r²SCAN+rVV10's value. RPBE, without dispersion, has the same sign as r²SCAN+rVV10."}, {"quantity": "energy for the atom to leave with its ligands", "definition": "[the surface with 1 PMe₃ on its In atom] → [the surface without its In atom and 3 F] + InF₃(PMe₃)", "eV": {"r²SCAN+rVV10": 6.25, "HSE06-D3(BJ)": 5.87, "rev-vdW-DF2": 5.15, "RPBE": 2.72, "ωB97M-V": 6.37}, "agreement": "The 4 methods with dispersion agree on the sign, and span 1.22 eV, or 20% of r²SCAN+rVV10's value. RPBE, without dispersion, has the same sign as r²SCAN+rVV10."}, {"quantity": "energy for the atom to leave as its plain halide", "definition": "[the starting surface] → [the surface without its In atom and 3 F] + InF₃", "eV": {"r²SCAN+rVV10": 6.65, "HSE06-D3(BJ)": 6.17, "rev-vdW-DF2": 5.54, "RPBE": 3.88, "ωB97M-V": 6.68}, "agreement": "The 4 methods with dispersion agree on the sign, and span 1.14 eV, or 17% of r²SCAN+rVV10's value. RPBE, without dispersion, has the same sign as r²SCAN+rVV10."}, {"quantity": "energy of the whole removal from this site", "definition": "[the starting surface] + PMe₃ → [the surface without its In atom and 3 F] + InF₃(PMe₃)", "eV": {"r²SCAN+rVV10": 4.9, "HSE06-D3(BJ)": 4.45, "rev-vdW-DF2": 3.97, "RPBE": 2.57, "ωB97M-V": 5.04}, "agreement": "The 4 methods with dispersion agree on the sign, and span 1.07 eV, or 22% of r²SCAN+rVV10's value. RPBE, without dispersion, has the same sign as r²SCAN+rVV10."}], "notes": ["In the search for the surface with 1 PMe₃ on its In atom, the learned potential met a form 0.21 eV below its own lowest, in which a ligand was no longer bonded to the reacting atom, and which DFT didn't calculate. That form was passed over, so the state may be metastable."], "states": {"about": "All of these are r²SCAN+rVV10's, unless a key names another method. An atom's number is its place in the cell, and a bonded neighbour is any atom within about 1.3 times the sum of the covalent radii. A slab's gap and edges are those of the whole thin slab at its k-points, surface states and underside included, so they aren't the material's own. Those points omit Γ, so they can overstate even the slab's gap, and serve only to compare states. Where a molecule has no bound empty level, its LUMO is a state of its box. The dipole is the whole cell's, and is positive where its positive end is on top. Numbers differ from state to state. Positions are those of the reacting atom, its ligands and their bonded neighbours, or of the atoms around a vacancy, with the vacuum along +z.", "each": [{"state": "the starting surface", "formula": "In₄₈O₆₆F₁₂", "bonded_neighbours_Å": {"In102": "O85 2.11, O86 2.11, O84 2.11, F122 2.22, F123 2.22, F121 2.22"}, "bonds_that_tie_it_to_the_surface_Å": {"In102": [2.11, 2.11, 2.11, 2.22, 2.22, 2.22]}, "bader_charges_e": {"In102": 2.03}, "gap_eV": {"r²SCAN+rVV10": 1.99, "HSE06-D3(BJ)": 2.96}, "band_edges_from_the_vacuum_eV": {"r²SCAN+rVV10": {"highest_filled": -7.25, "lowest_empty": -5.26}, "HSE06-D3(BJ)": {"highest_filled": -7.94, "lowest_empty": -4.98}}, "dipole_e_Å": 0.04, "positions_Å": "O84 15.99 0.97 12.30; O85 14.33 -1.93 12.30; O86 12.65 0.96 12.30; In102 14.32 0.00 13.16; F121 14.38 1.89 14.32; F122 12.66 -0.89 14.32; F123 15.92 -0.99 14.32"}, {"state": "the surface with 1 PMe₃ on its In atom", "formula": "In₄₈PC₃H₉O₆₆F₁₂", "other_starts_relaxed_by_dft_lie_higher_by_eV": [0.0, 0.45], "bonded_neighbours_Å": {"In102": "O86 2.12, O85 2.12, O84 2.12, F121 2.55, F122 2.55, F123 2.55, P127 2.58"}, "bonds_that_tie_it_to_the_surface_Å": {"In102": [2.12, 2.12, 2.12, 2.55, 2.55, 2.55]}, "ligands'_bonds_to_metal_atoms_Å": ["PMe₃: P127–In102 2.58"], "rise_from_its_starting_place_Å": 0.22, "bader_charges_e": {"In102": 1.78, "P127": 1.83, "sum over the ligands": 0.4}, "gap_eV": {"r²SCAN+rVV10": 2.03, "HSE06-D3(BJ)": 2.99}, "band_edges_from_the_vacuum_eV": {"r²SCAN+rVV10": {"highest_filled": -6.39, "lowest_empty": -4.36}, "HSE06-D3(BJ)": {"highest_filled": -7.08, "lowest_empty": -4.1}}, "dipole_e_Å": 0.9, "positions_Å": "O84 15.94 0.95 12.40; O85 14.34 -1.88 12.40; O86 12.69 0.92 12.40; In102 14.32 0.00 13.38; F121 14.32 2.33 14.41; F122 12.30 -1.17 14.41; F123 16.34 -1.17 14.41; P127 14.32 0.00 15.97; C128 12.82 0.72 16.70; C129 14.43 -1.66 16.70; C130 15.69 0.93 16.71; H131 11.98 0.04 16.55; H132 12.59 1.68 16.24; H133 12.98 0.87 17.77; H134 14.23 -1.59 17.77; H135 15.44 -2.05 16.55; H136 13.72 -2.33 16.24; H137 15.73 0.72 17.78; H138 15.53 1.99 16.56; H139 16.63 0.64 16.25"}, {"state": "PMe₃", "formula": "PC₃H₉", "bader_charges_e": {"P1": 1.6}}, {"state": "the surface without its In atom and 3 F", "formula": "In₄₇O₆₆F₉", "other_starts_relaxed_by_dft_lie_higher_by_eV": [0.38, 0.4, 0.47], "bonded_neighbours_Å": {"O86": "In110 2.06, In61 2.08, In100 2.13", "O85": "In109 2.06, In59 2.08, In101 2.13", "O84": "In108 2.06, In60 2.08, In99 2.13", "F120": "In110 2.12, In101 2.21", "F121": "In109 2.12, In99 2.21", "In110": "O86 2.06, O92 2.15, O89 2.15, O117 2.16, F120 2.12", "In109": "O85 2.06, O91 2.15, O88 2.15, O119 2.16, F121 2.12", "In108": "O84 2.06, O90 2.15, O87 2.15, O118 2.16, F122 2.12"}, "gap_eV": {"r²SCAN+rVV10": 1.71, "HSE06-D3(BJ)": 2.71}, "dipole_e_Å": 0.43, "positions_Å": "O84 16.06 0.93 12.23; O85 14.26 -1.97 12.23; O86 12.65 1.04 12.23; In108 16.14 2.71 13.27; In109 15.75 -2.93 13.27; In110 11.07 0.22 13.27; F120 12.13 -1.15 14.48; F121 16.41 -1.32 14.48"}, {"state": "InF₃(PMe₃)", "formula": "InPC₃H₉F₃", "bonded_neighbours_Å": {"In1": "F3 1.96, F2 1.97, F4 1.97, P5 2.59"}, "bader_charges_e": {"In1": 1.89, "F2": -0.74, "F3": -0.74, "F4": -0.75, "P5": 1.77}, "homo_lumo_gap_eV": {"r²SCAN+rVV10": 5.66, "HSE06-D3(BJ)": 6.58}, "positions_Å": "In1 8.39 10.35 9.79; F2 6.44 10.43 10.05; F3 9.19 11.86 8.83; F4 9.41 9.67 11.33; P5 8.53 8.25 8.28; C6 7.15 7.15 8.68; C7 10.04 7.29 8.57; C8 8.44 8.54 6.49; H9 7.22 6.85 9.73; H10 7.17 6.25 8.05; H11 6.21 7.68 8.54; H12 10.01 6.35 8.03; H13 10.14 7.11 9.64; H14 10.90 7.87 8.25; H15 9.27 9.18 6.19; H16 8.49 7.59 5.95; H17 7.51 9.04 6.26"}, {"state": "InF₃", "formula": "InF₃", "bonded_neighbours_Å": {"In1": "F4 1.92, F3 1.92, F2 1.92"}, "bader_charges_e": {"In1": 2.05, "F4": -0.68}}]}, "run_times": ["r²SCAN+rVV10 relaxation in our DFT code, with the learned potential PET-MAD choosing the steps, 12 runs (122 to 139 atoms): 87 to 430 s each on 16 vCPUs (AMD EPYC, Intel Xeon).", "r²SCAN+rVV10 single point in our DFT code, with a search for lower electronic states, 12 runs (122 to 139 atoms): 194 to 551 s each on 16 vCPUs (AMD EPYC, Intel Xeon).", "search for low forms with the learned potential PET-MAD and D3(BJ), 5 runs (122 to 139 atoms): 1,811 to 3,901 s each on 16 vCPUs (AMD EPYC, Intel Xeon).", "search for low forms with the learned potential PET-MAD and D3(BJ) (126 atoms): 1,986 s on 32 vCPUs (AMD EPYC).", "rev-vdW-DF2 single point in our DFT code, with a search for lower electronic states, 4 runs (122 to 139 atoms): 163 to 224 s each on 16 vCPUs (AMD EPYC).", "RPBE single point in our DFT code, with a search for lower electronic states, 4 runs (122 to 139 atoms): 143 to 243 s each on 16 vCPUs (AMD EPYC).", "HSE06-D3(BJ) single point in our DFT code, with a search for lower electronic states, 2 runs (122 to 126 atoms): 30 to 31 s each on one H200.", "ωB97M-V single point in our DFT code, with a search for lower electronic states, 2 runs (122 to 126 atoms): 99 to 112 s each on one H200.", "HSE06-D3(BJ) single point in our DFT code, with a search for lower electronic states (139 atoms): 2,217 s on 32 vCPUs (AMD EPYC 9755).", "ωB97M-V single point in our DFT code, with a search for lower electronic states (139 atoms): 7,527 s on 32 vCPUs (AMD EPYC 9755).", "search for a molecule's low forms with the learned potential OrbMol-v2, 3 runs (4 to 17 atoms): 17 to 40 s each on 8 vCPUs (AMD EPYC).", "r²SCAN+rVV10 relaxation of a molecule in our DFT code, with the learned potential OrbMol-v2 choosing the steps, 3 runs (4 to 17 atoms): 20 to 98 s each on 16 vCPUs (AMD EPYC, Intel Xeon).", "r²SCAN+rVV10 single point of a molecule in our DFT code, with a search for lower electronic states, 2 runs (4 to 13 atoms): 34 to 38 s each on 8 vCPUs (AMD EPYC).", "rev-vdW-DF2 single point of a molecule in our DFT code, with a search for lower electronic states, 2 runs (4 to 13 atoms): 21 to 22 s each on 8 vCPUs (AMD EPYC).", "RPBE single point of a molecule in our DFT code, with a search for lower electronic states, 2 runs (4 to 13 atoms): 11 to 13 s each on 8 vCPUs (AMD EPYC).", "HSE06-D3(BJ) single point of a molecule in our DFT code, with a search for lower electronic states, 2 runs (4 to 13 atoms): 23 to 32 s each on 8 vCPUs (AMD EPYC).", "ωB97M-V single point of a molecule in our DFT code, with a search for lower electronic states, 2 runs (4 to 13 atoms): 58 to 83 s each on 8 vCPUs (AMD EPYC).", "HSE06-D3(BJ) single point in our DFT code, with a search for lower electronic states (122 atoms): 34 s on one H100.", "ωB97M-V single point in our DFT code, with a search for lower electronic states (122 atoms): 114 s on one H100.", "r²SCAN+rVV10 single point of a molecule in our DFT code, with a search for lower electronic states (17 atoms): 33 s on 16 vCPUs (AMD EPYC).", "rev-vdW-DF2 single point of a molecule in our DFT code, with a search for lower electronic states (17 atoms): 84 s on 16 vCPUs (Intel Xeon).", "RPBE single point of a molecule in our DFT code, with a search for lower electronic states (17 atoms): 43 s on 16 vCPUs (Intel Xeon).", "HSE06-D3(BJ) single point of a molecule in our DFT code, with a search for lower electronic states (17 atoms): 73 s on 16 vCPUs (AMD EPYC).", "ωB97M-V single point of a molecule in our DFT code, with a search for lower electronic states (17 atoms): 885 s on 16 vCPUs (Intel Xeon)."]}